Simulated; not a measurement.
{"material": "TaGe₂ on GaN(10-10)", "family": "contacts to nitride semiconductors", "design": {"semiconductor": "GaN", "face": "(10-10)", "contact": "TaGe2"}, "name": "TaGe₂ on GaN(10-10)", "semiconductor": "GaN", "semiconductor_face": "(10-10)", "contact": "TaGe2", "contact_structure": "CrSi₂ type", "contact_space_group": "P6_222", "spin": "none, so any magnetic order is left out", "terminating_element": null, "segregated_element": null, "method": "Periodic cells of alternating semiconductor and contact, each with two interfaces and its own orientation of the contact, which takes the strain. The learned potential PET-MAD chose each cell's endings and arrangement. Our DFT code then relaxed all but the semiconductor's middle in r²SCAN (PAW, 480 eV). A barrier joins r²SCAN's Fermi level to the bulk's HSE06 band edges through the electrostatic potential in that middle, with spin–orbit coupling in the valence edge. It and the interface energy are means of the cell's two interfaces. The interface energy is against the bulk semiconductor and the strained contact, whose strain energy is the learned potential's, at the chemical potentials given, which are in the middle of any range that is left free, and against the pure element for any added atoms. That with no reservoir has each cell at the potentials that favour it least, of those that the two crystals allow. A relaxation has settled once its forces are under 0.12 eV/Å and the next step promises under 0.03 eV, or once they are under 0.35 eV/Å and two steps have gained under 0.03 eV.", "check_against_measurements": {"summary": "This method failed its comparison with measurements on such contacts. Against published electron barriers of 13 contacts on GaN and AlN, it was 1.16 eV off (root mean square), though studies of n-type and p-type layers differ by more than that among themselves. Within one study, the difference between two contacts was 1.00 eV off, which is worse than the 0.42 eV of predicting none. AlGaN₂, BN, most compounds and interface energies are unchecked. That comparison came before the search was made to favour stoichiometric faces, and a rerun of most of its cases was still worse than predicting none. The calculated gaps of GaN and AlN are 3.15 and 5.61 eV, against a measured 3.43 (Liu et al., MRS Proceedings) and 6.02 (Physical Review B 82, 075208, 2010). So these values are this method's, and aren't known to be a real contact's.", "properties": {}}, "notes": ["with one cell, the barrier is that of the arrangement found, and another search could give a different one", "every interface is clean and at 0 K; the search lets the outer 3 to 4 Å of each crystal mix, which for a reactive metal can take up most or all of the contact, as that may be only 11 Å thick", "the search is short and can miss the lowest arrangement, and the barriers have no image lowering or band bending", "the k-mesh is shifted to leave out the zone's centre, so states at a band's very edge aren't sampled; a negative barrier means that the Fermi level lies in the band, and its size is rough", "VASP supplied the band edges' small steps from the k-mesh to the true extrema, and the spin–orbit shift", "in choosing the cells, any more or less N than a stoichiometric face has was priced at whichever end of the semiconductor's range of chemical potentials favours it least"], "electron_barrier_eV": 0.85, "hole_barrier_eV": 2.3, "hse06_band_gap_eV": 3.15, "interface_energy_J_per_m2": 1.57, "interface_energy_with_no_reservoir_J_per_m2": 1.64, "values_are": "means over the cells", "cells_without_a_result": 0, "barrier_standard_error_eV": 0.27, "barrier_standard_error_is": "from the 0.27 eV by which such a contact's cells usually scatter", "chemical_potentials_against_the_elements_eV": {"Ga": -0.65, "N": -0.65, "Ta": -0.3, "Ge": -0.15}, "cells": [{"contact_face": "(10-10)", "contact_strains_percent": [4.5, -5.5], "area_angstrom2": 33.1, "formula": "Ga32Ge18N32Ta10", "electron_barrier_eV": 0.85, "hole_barrier_eV": 2.3, "interface_energy_J_per_m2": 1.57, "k_mesh": [6, 4, 1], "largest_force_eV_per_angstrom": 0.083, "relaxation_settled": true, "thickest_mixed_layer_angstrom": 0.0, "contact_atoms": 28, "contact_atoms_over_3.6_angstrom_from_the_semiconductors": 20, "structure_from_the_learned_potential": {"lattice_angstrom": [[0.0, 5.194, 0.0], [-6.377, 0.0, 0.0], [3.044, 0.006, 36.797]], "species": ["Ge", "Ta", "Ta", "Ge", "Ge", "Ta", "Ge", "Ga", "Ga", "N", "N", "N", "N", "Ga", "Ga", "Ga", "N", "Ga", "N", "N", "N", "Ga", "Ga", "Ga", "N", "Ga", "N", "Ga", "N", "Ga", "N", "Ga", "N", "Ga", "N", "Ga", "N", "Ga", "N", "Ga", "N", "Ga", "N", "Ga", "N", "Ga", "N", "Ga", "N", "Ga", "N", "Ga", "N", "Ga", "N", "Ga", "Ga", "N", "N", "N", "Ga", "N", "Ga", "Ga", "Ga", "N", "N", "N", "N", "Ga", "Ga", "Ge", "Ta", "Ge", "Ge", "Ta", "Ta", "Ge", "Ge", "Ge", "Ta", "Ge", "Ge", "Ge", "Ta", "Ta", "Ge", "Ge", "Ge", "Ta", "Ge", "Ge"], "cartesian_positions_angstrom": [[-4.718, 3.338, -14.868], [-2.666, 4.63, -14.117], [-0.396, 2.134, -13.95], [-4.521, 0.793, -12.684], [-0.556, 4.94, -12.512], [-4.711, 3.351, -12.082], [-2.106, 2.729, -12.042], [-1.535, 5.146, -10.137], [-4.752, 0.076, -10.099], [-1.647, 3.189, -10.109], [-4.811, 3.255, -10.083], [-3.133, 0.629, -9.218], [-6.349, 0.64, -9.184], [-0.044, 2.58, -9.2], [-3.199, 2.575, -9.16], [-3.174, 5.181, -7.345], [-0.014, 3.229, -7.373], [-6.368, 5.184, -7.334], [-3.197, 3.228, -7.35], [-4.771, 0.635, -6.446], [-1.588, 0.635, -6.441], [-4.794, 2.592, -6.431], [-1.597, 2.591, -6.425], [-4.78, 0.0, -4.589], [-4.786, 3.238, -4.608], [-1.593, -0.0, -4.587], [-1.595, 3.238, -4.604], [0.0, 2.599, -3.682], [0.0, 0.642, -3.682], [-3.188, 2.599, -3.682], [-3.188, 0.642, -3.682], [-3.188, 0.002, -1.841], [-3.188, 3.239, -1.841], [0.0, 0.002, -1.841], [0.0, 3.239, -1.841], [-4.783, 2.599, -0.92], [-4.783, 0.642, -0.92], [-1.594, 2.599, -0.92], [-1.594, 0.642, -0.92], [-1.594, 0.002, 0.92], [-1.594, 3.239, 0.92], [-4.783, 0.002, 0.92], [-4.783, 3.239, 0.92], [-3.188, 2.599, 1.841], [-3.188, 0.642, 1.841], [0.0, 2.599, 1.841], [0.0, 0.642, 1.841], [0.0, 0.002, 3.682], [0.0, 3.239, 3.682], [-3.188, 0.002, 3.682], [-3.188, 3.239, 3.682], [-1.596, 2.599, 4.589], [-1.592, 0.643, 4.608], [-4.783, 2.599, 4.587], [-4.782, 0.643, 4.604], [-4.779, 5.195, 6.425], [-1.583, 5.195, 6.431], [-4.789, 3.239, 6.441], [-1.606, 3.239, 6.445], [-3.18, 0.64, 7.35], [-0.009, 2.596, 7.335], [-6.363, 0.641, 7.372], [-3.201, 2.593, 7.344], [-3.177, 5.184, 9.161], [-6.332, 5.188, 9.2], [-0.029, 3.25, 9.183], [-3.241, 3.238, 9.216], [-1.565, 0.669, 10.084], [-4.73, 0.606, 10.11], [-1.624, 2.687, 10.102], [-4.84, 2.566, 10.133], [-4.273, 0.157, 12.04], [-1.664, 0.76, 12.085], [-5.821, 2.369, 12.504], [-1.865, 3.398, 12.681], [-5.986, 4.741, 13.946], [-3.721, 2.042, 14.121], [-1.664, 0.749, 14.867], [-5.97, 2.161, 15.381], [-3.773, 4.584, 15.274], [-1.691, 3.372, 16.305], [-3.846, 2.039, 16.926], [-5.881, 4.669, 16.895], [-1.664, 0.764, 17.658], [-3.781, 4.646, 18.361], [-5.932, 2.05, 18.434], [-1.672, 3.36, 19.145], [-5.871, 4.638, 19.868], [-3.833, 2.071, 19.902], [-1.649, 0.776, 20.492], [-3.749, 4.753, 21.411], [-5.94, 1.986, 21.525]]}, "structure_relaxed_in_r2scan": {"lattice_angstrom": [[0.0, 5.194, 0.0], [-6.377, 0.0, 0.0], [3.079, -0.006, 36.763]], "species": ["Ge", "Ta", "Ta", "Ge", "Ge", "Ta", "Ge", "Ga", "Ga", "N", "N", "N", "N", "Ga", "Ga", "Ga", "N", "Ga", "N", "N", "N", "Ga", "Ga", "Ga", "N", "Ga", "N", "Ga", "N", "Ga", "N", "Ga", "N", "Ga", "N", "Ga", "N", "Ga", "N", "Ga", "N", "Ga", "N", "Ga", "N", "Ga", "N", "Ga", "N", "Ga", "N", "Ga", "N", "Ga", "N", "Ga", "Ga", "N", "N", "N", "Ga", "N", "Ga", "Ga", "Ga", "N", "N", "N", "N", "Ga", "Ga", "Ge", "Ta", "Ge", "Ge", "Ta", "Ta", "Ge", "Ge", "Ge", "Ta", "Ge", "Ge", "Ge", "Ta", "Ta", "Ge", "Ge", "Ge", "Ta", "Ge", "Ge"], "cartesian_positions_angstrom": [[-4.726, 3.349, -14.887], [-2.674, 4.645, -14.113], [-0.412, 2.166, -13.948], [-4.546, 0.815, -12.636], [-0.602, 4.995, -12.518], [-4.74, 3.396, -12.089], [-2.139, 2.736, -12.074], [-1.509, 5.156, -10.16], [-4.752, 0.117, -10.119], [-1.663, 3.208, -10.091], [-4.807, 3.272, -10.08], [-3.126, 0.642, -9.214], [-6.34, 0.664, -9.16], [-0.056, 2.6, -9.222], [-3.205, 2.591, -9.168], [-3.171, 5.189, -7.364], [-0.012, 3.241, -7.365], [-6.363, 5.194, -7.343], [-3.199, 3.237, -7.336], [-4.765, 0.642, -6.438], [-1.586, 0.642, -6.434], [-4.796, 2.598, -6.44], [-1.597, 2.597, -6.436], [-4.779, 0.001, -4.6], [-4.786, 3.239, -4.597], [-1.594, 0.001, -4.599], [-1.594, 3.24, -4.596], [0.0, 2.599, -3.682], [0.0, 0.642, -3.682], [-3.188, 2.599, -3.682], [-3.188, 0.642, -3.682], [-3.188, 0.002, -1.841], [-3.188, 3.239, -1.841], [0.0, 0.002, -1.841], [0.0, 3.239, -1.841], [-4.783, 2.599, -0.92], [-4.783, 0.642, -0.92], [-1.594, 2.599, -0.92], [-1.594, 0.642, -0.92], [-1.594, 0.002, 0.92], [-1.594, 3.239, 0.92], [-4.783, 0.002, 0.92], [-4.783, 3.239, 0.92], [-3.188, 2.599, 1.841], [-3.188, 0.642, 1.841], [0.0, 2.599, 1.841], [0.0, 0.642, 1.841], [0.0, 0.002, 3.682], [0.0, 3.239, 3.682], [-3.188, 0.002, 3.682], [-3.188, 3.239, 3.682], [-1.598, 2.597, 4.6], [-1.591, 0.641, 4.598], [-4.783, 2.598, 4.599], [-4.782, 0.642, 4.597], [-4.782, 5.193, 6.437], [-1.583, 5.194, 6.44], [-4.792, 3.237, 6.435], [-1.613, 3.238, 6.439], [-3.179, 0.639, 7.338], [-0.015, 2.596, 7.344], [-6.367, 0.643, 7.366], [-3.207, 2.591, 7.366], [-3.176, 5.186, 9.169], [-6.325, 5.195, 9.223], [-0.04, 3.259, 9.162], [-3.254, 3.237, 9.216], [-1.573, 0.673, 10.082], [-4.717, 0.609, 10.093], [-1.629, 2.712, 10.121], [-4.871, 2.557, 10.162], [-4.245, 0.137, 12.077], [-1.643, 0.796, 12.092], [-5.782, 2.397, 12.52], [-1.839, 3.408, 12.638], [-5.973, 4.76, 13.95], [-3.712, 2.044, 14.117], [-1.66, 0.747, 14.889], [-5.936, 2.105, 15.444], [-3.759, 4.601, 15.287], [-1.657, 3.39, 16.319], [-3.812, 2.049, 16.921], [-5.852, 4.726, 16.865], [-1.664, 0.781, 17.594], [-3.754, 4.653, 18.378], [-5.931, 2.056, 18.388], [-1.644, 3.377, 19.172], [-5.873, 4.645, 19.845], [-3.833, 2.128, 19.901], [-1.651, 0.793, 20.447], [-3.748, 4.701, 21.321], [-5.926, 2.003, 21.48]]}}], "notes_on_the_results": {"notes": ["the search could add or remove atoms at the chemical potentials given, as if from a reservoir, and the interface energy includes what that gained; had the two crystals been their only source, with pure elements left over, the same cells would give 1.64 J/m², or less if those elements reacted in turn"]}, "run_times": ["structure search with the learned potential PET-MAD (92 atoms): 655 s on 16 vCPUs (AMD EPYC).", "r²SCAN relaxation in our DFT code (92 atoms): 117 s on 16 vCPUs (AMD EPYC).", "r²SCAN single point in our DFT code (92 atoms): 266 s on 16 vCPUs (AMD EPYC)."]}